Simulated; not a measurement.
{"formula": "Sr3Mg2Cu2As4", "space_group": "P-3m1", "property": "point defect", "of": {"defect": "C on As's site", "site": ["As", "2d", "1/3", "2/3", 0.6113]}, "method": {"name": "HSE06 supercell at one k-point, with the atoms held where r²SCAN left them after a search in PBEsol, and corrected for its size", "program": "VASP 6.6.1, with our DFT code for the band gap and the permittivities, and pydefect 0.10.1 for the correction"}, "notes": ["Charges from +1 to −1 were calculated, in a supercell of 77 atoms whose images lie 11.4 Å apart. There, at one mean-value k-point, away from Γ, VASP relaxed nine defect structures with PBEsol, and then, with r²SCAN, the best at each charge that the defect held. A relaxation stops, often at its first step in the second functional, once it is predicted to gain under 4 meV more in the first or 8 meV in the second, and that gain is counted. One that runs out of steps may have up to 50 meV left. The size correction (after Kumagai and Oba) uses a static permittivity of 15.8 to 16.1 by axis. Of two sites it is on the one that is lowest at a charge of −1, by 0.77 eV in PBEsol. Its other charges were started only there, and on another site its levels may differ.", "Only the nearest neighbours are listed, so longer bonds may be left out.", "A shallow level's depth isn't the hybrid's own, since the model takes its mass and permittivity from the study in r²SCAN."], "caution": "Some of these results are doubtful; see the notes after them.", "structure": {"cell": {"a": 4.317, "c": 15.979}, "sites": [["Sr", "1a", 0, 0, 0], ["Sr", "2c", 0, 0, 0.265], ["Mg", "2d", "1/3", "2/3", 0.4405], ["Cu", "2d", "1/3", "2/3", 0.867], ["As", "2d", "1/3", "2/3", 0.1325], ["As", "2d", "1/3", "2/3", 0.6113]], "relaxed_in": "r²SCAN", "starting_structure": "a calculated one from the Alexandria database"}, "values": {"host_band_gap_eV": 1.0, "stable_charges": [0, -1], "transition_levels": [{"charges": "0/-1", "above_valence_band_eV": 0.02, "below_conduction_band_eV": 0.98, "kind": "shallow acceptor"}]}, "ground_state": {"method": "r²SCAN", "program": "our DFT code", "energy_above_hull_meV_per_atom": 7, "magnetic_order": "none"}, "notes_on_the_results": {"notes": ["VASP then ran HSE06 on two of the defect's structures and on the perfect cell, with the atoms held. Those are the states that were stable in r²SCAN or might become so, and the hybrid hasn't tested any other charge. The valence-band top is the perfect cell's highest level, moved by r²SCAN's step from its k-point to the true top, and the gap of 1.0 eV is HSE06's by our DFT code.", "As the Fermi level rises through the gap, the defect's charge goes from 0 to −1. (0/−1) is shallow: no deeper state of its hole was found, and a hydrogen-like model with a calculated band mass of 0.3 free-electron masses binds it by roughly 0.016 eV. No positive state was found to be stable in the gap.", "Counting from the valence-band top, the study from r²SCAN's energies, in the same gap, has (0/−1) shallow, about 0.016 eV from the valence-band top by a hydrogen-like model.", "At a charge of −1, it has 4 Mg at 2.21 to 2.43 Å and 3 Sr at 3.12 Å, where As had 4 Mg at 2.63 to 2.73 Å and 3 Sr at 3.18 Å.", "In HSE06 some of the charge is in a band at a charge of 0, so that state is left out.", "These further numbers aren't settled. A state at a charge of 0 isn't counted, since some of the charge is in a band. If it is counted, then by HSE06's own states, at 0 and −1, (0/−1) lies 0.16 eV inside the valence band. The energy of so spread a hole depends on the cell. At its one k-point, the perfect crystal's highest filled level lies 0.37 eV below the valence-band top, and the hole gains up to 0.07 eV by exchange with itself.", "The remaining notes are on the crystal's structure and ground state.", "At its size, the gap in r²SCAN is typically 20 to 40% too narrow, by our tests, and can be under half the real one."], "on_the_method": {"known_error": "Only two deep acceptors' levels were checked, which were 0.06 and 0.13 eV deeper than measured."}}, "run_times": {"this_property": ["Our DFT code, r²SCAN single point (11 atoms, 54 k-points): 9 s on 4 vCPUs (AMD EPYC).", "Our DFT code, HSE06 single point with band energies, 2 runs (11 atoms, 98 k-points, bands at 1 k-point): 71 to 73 s each on 16 vCPUs (AMD EPYC).", "Our DFT code, r²SCAN single point with band energies (11 atoms, 98 k-points, bands at 4 k-points): 9 s on 4 vCPUs (AMD EPYC).", "Our DFT code, r²SCAN DFPT Γ-point phonons, permittivity and Born charges with their ground state (11 atoms, 98 k-points, 242-point k-mesh for the density and further k-points of its own for the field's response): 2.4 min on 16 vCPUs (AMD EPYC).", "pydefect, finite-size charge corrections, 9 runs: 2 to 3 s each on 4 vCPUs, summing to 21 s.", "Its runs, timed or not, include those on the perfect crystal, and the semilocal search for the defect's structures."]}}